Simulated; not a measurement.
{"formula": "Ba3Sr3Bi2N2", "space_group": "P6_3/mmc", "property": "relaxed structure and formation energy", "method": {"name": "r²SCAN+rVV10", "program": "our DFT code", "known_error": "On compounds with a large volume per atom in our tests, it missed measured formation enthalpies by 0.06 eV per atom and volumes by 1.7% on average. Its competing phases and elements may have used one too. Put on one zero, their energies agreed within 0.13 meV per atom in nine of ten, but about one magnetic run in fifty ended in another state."}, "notes": ["A learned potential took the relaxation's first steps, and DFT finished it. No distortion of lower symmetry was looked for, except any that an order of spins or orbitals brings, so the crystal may be unstable against one.", "The values with spin–orbit coupling rest on a further run, with no atom moved. All the others leave it out. In our tests on six compounds, our DFT code and VASP differed by 0.01 eV per atom on average in the coupling's effect on the formation energy.", "The hull is built from a list of measured and predicted phases of these elements, in the same method. Most of those were relaxed by a learned potential and then loosely by DFT, which in a few left the potential's cell as it was.", "Without spin–orbit coupling, which lowers free atoms of Tl, Pb, Bi and Po, the cohesive energy is too high.", "A label such as Bi1 counts that element's sites, in the structure's order.", "Our list of phases has no other structure of this formula, so none was compared.", "The relaxed crystal is itself among the listed phases, one from the Materials Project.", "Its two gaps alone don't show whether spin–orbit coupling has inverted the bands.", "Without spin–orbit coupling, the gap in r²SCAN+rVV10 of a compound of Pb, Bi or Po can be far wider than the real one, as it is in PbTe and Bi₂Te₃.", "With spin–orbit coupling a gap in r²SCAN+rVV10 is usually too narrow, unless the bands are inverted, so it needn't be nearer the real one than the gap without."], "values": {"formation_energy_eV_per_atom": -1.087, "energy_above_hull_meV_per_atom": 11, "cohesive_energy_eV_per_atom": 3.81, "band_gap_eV": 0.98, "gap_is_direct": true, "least_direct_gap_eV": 0.98, "density_g_per_cm3": 6.06, "volume_Å3_per_atom": 30.73, "magnetic_order": "none", "formation_energy_with_spin_orbit_eV_per_atom": -1.074, "band_gap_with_spin_orbit_eV": 0.72, "least_direct_gap_with_spin_orbit_eV": 0.72, "dimensions_of_bonding": 3, "is_polar": false, "nearest_neighbours_Å": {"Sr–N": 2.6, "Ba–N": 2.69, "Ba–Bi": 3.75, "Sr–Bi": 3.75}, "neighbours": {"Ba": "2 N at 2.69 Å (79° apart), 2 Ba at 3.58 Å, 4 Bi (2 at 3.75 and 2 at 3.88 Å) and 4 Sr at 3.80 Å", "Sr": "2 N at 2.60 Å (180° apart), 4 Sr at 3.75 Å, 4 Bi (2 at 3.75 and 2 at 3.83 Å) and 4 Ba at 3.80 Å", "Bi1": "6 Sr at 3.75 Å and 6 Ba at 3.88 Å [cuboctahedron]", "Bi2": "6 Ba at 3.75 Å and 6 Sr at 3.83 Å [anticuboctahedron]", "N": "3 Sr at 2.60 Å and 3 Ba at 2.69 Å [NSr₃Ba₃ octahedron, angles 84 to 92°]"}, "lowest_mixture_of_other_formulas": [{"formula": "Ba3BiN", "space_group": "P6_3/mmc", "share_of_atoms": 0.5, "formation_energy_eV_per_atom": -1.087, "structure_is_from": "the Materials Project"}, {"formula": "Sr3BiN", "space_group": "Pm-3m", "share_of_atoms": 0.5, "formation_energy_eV_per_atom": -1.11, "structure_is_from": "the Materials Project"}], "energy_above_that_mixture_meV_per_atom": 11}, "structure": {"cell": {"a": 7.496, "c": 12.632}, "sites": [["Ba", "6h", 0.8261, 0.6522, 0.25], ["Sr", "6g", 0.5, 0, 0], ["Bi", "2a", 0, 0, 0], ["Bi", "2c", "1/3", "2/3", 0.25], ["N", "4f", "1/3", "2/3", 0.6143]], "relaxed_in": "r²SCAN+rVV10", "before_relaxation": {"source": "a calculated one from the Materials Project", "space_group": "P6_3/mmc", "cell": {"a": 7.639, "c": 12.794}, "sites": [["Ba", "6h", 0.8252, 0.6504, 0.25], ["Sr", "6g", 0.5, 0, 0], ["Bi", "2a", 0, 0, 0], ["Bi", "2c", "1/3", "2/3", 0.25], ["N", "4f", "1/3", "2/3", 0.6127]]}}, "notes_on_the_results": {"notes": ["The formation energy is relative to bcc Ba, fcc Sr (ferromagnetic in r²SCAN+rVV10, unlike the real metal; the moments lower it by about 8 meV per atom), rhombohedral Bi and N₂ molecules.", "No moments survive from a start with parallel spins.", "The band gap is direct, at Γ."]}, "run_times": {"relaxation_and_ground_state": ["Our DFT code, r²SCAN+rVV10 single point, 3 runs (20 atoms): from 10 s (75 k-points) to 27 s (18 k-points, spin-polarised) on 4 vCPUs, summing to 54 s.", "Our DFT code, r²SCAN+rVV10 relaxation (20 atoms, 48 k-points, 5 steps): 8 s on 16 vCPUs (AMD EPYC).", "Our DFT code, r²SCAN+rVV10 single point with band energies (20 atoms, 75 k-points, bands at 48 k-points): 21 s on 16 vCPUs (AMD EPYC).", "Our DFT code, r²SCAN+rVV10 single point with band energies (20 atoms, 75 k-points, bands at 3 k-points): 22 s on 4 vCPUs (Intel Xeon Platinum 8488C).", "Our DFT code, r²SCAN+rVV10+SOC single point with band energies, 2 runs (20 atoms, 32 k-points): 21 s (with a search for the band edges over many further k-points) and 22 s (bands at 8 k-points) on 16 vCPUs (AMD EPYC).", "Together these used 24 vCPU-minutes."]}}